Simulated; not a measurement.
{"formula": "Ti6GaP2", "space_group": "P-62m", "property": "relaxed structure and formation energy", "method": {"name": "r²SCAN", "program": "dft", "known_error": "On compounds other than oxides and halides in our tests, it missed measured formation enthalpies by 0.06 eV per atom and volumes by 1.6% on average. Its competing phases and elements may have used any of our builds. Put on one zero, their energies agreed within 0.13 meV per atom in nine of ten, but about one magnetic run in fifty ended in another state."}, "notes": ["A learned potential took the relaxation's first steps, and DFT finished it. No distortion of lower symmetry was looked for, except any that an order of spins or orbitals brings, so the crystal may be unstable against one.", "The hull is built from a list of measured and predicted phases of these elements, in the same method. Most of those were relaxed by a learned potential and then loosely by DFT, which in a few left the potential's cell as it was.", "In our tests the cohesive energies of 22 transition metals missed by 0.4 eV per atom on average, and a compound carries its elements' errors in proportion.", "The states at the Fermi level are averaged over about 0.1 eV.", "A label such as Ti1 counts that element's sites, in the structure's order.", "Our list of phases has no other structure of this formula, so none was compared."], "values": {"formation_energy_eV_per_atom": -0.889, "energy_above_hull_meV_per_atom": 47, "cohesive_energy_eV_per_atom": 5.08, "band_gap_eV": 0.0, "states_at_fermi_level_per_eV_per_atom": 0.36, "unenhanced_sommerfeld_coefficient_mJ_per_K2_per_mol_of_atoms": 0.84, "density_g_per_cm3": 5.04, "volume_Å3_per_atom": 15.32, "magnetic_order": "none", "dimensions_of_bonding": 3, "is_polar": false, "nearest_neighbours_Å": {"Ti–Ga": 2.49, "Ti–P": 2.52}, "neighbours": {"Ti1": "4 P at 2.68 Å, 1 Ga at 2.79 Å and 6 Ti (2 at 2.80 and 4 at 3.01 Å)", "Ti2": "2 Ga at 2.49 Å, 2 P at 2.52 Å and 8 Ti (2 at 2.80, 4 at 3.01 and 2 at 3.05 Å)", "Ga": "9 Ti (6 at 2.49 and 3 at 2.79 Å) [tricapped trigonal prism]", "P": "9 Ti (3 at 2.52 and 6 at 2.68 Å)"}, "shortest_distances_of_other_pairs_Å": {"Ga–Ga": 3.52}, "lowest_mixture_of_other_formulas": [{"formula": "Ti2P", "space_group": "Pnma", "share_of_atoms": 0.556, "formation_energy_eV_per_atom": -1.165, "structure_is_from": "OQMD"}, {"formula": "Ti5Ga3", "space_group": "I4/mcm", "share_of_atoms": 0.296, "formation_energy_eV_per_atom": -0.507, "structure_is_from": "the Materials Project"}, {"formula": "Ti3P", "space_group": "P4_2/n", "share_of_atoms": 0.148, "formation_energy_eV_per_atom": -0.927, "structure_is_from": "the Materials Project"}], "energy_above_that_mixture_meV_per_atom": 47}, "structure": {"cell": {"a": 6.722, "c": 3.524}, "sites": [["Ti", "3f", 0.4146, 0, 0], ["Ti", "3g", 0.7381, 0, 0.5], ["Ga", "1a", 0, 0, 0], ["P", "2d", "1/3", "2/3", 0.5]], "relaxed_in": "r²SCAN", "before_relaxation": {"source": "a calculated one from the Open Quantum Materials Database", "space_group": "P-62m", "cell": {"a": 6.743, "c": 3.507}, "sites": [["Ti", "3f", 0.4154, 0, 0], ["Ti", "3g", 0.7363, 0, 0.5], ["Ga", "1a", 0, 0, 0], ["P", "2d", "1/3", "2/3", 0.5]]}}, "notes_on_the_results": {"notes": ["Through its 4 P, Ti1 shares edges with 8 Ti, and corners with 16 Ti (Ti–P–Ti 71 to 139°). Through its 2 P, Ti2 shares edges with 2 Ti, and corners with 12 Ti (Ti–P–Ti 71 to 139°). That count leaves out Ga.", "The formation energy is relative to ω-Ti (lower in r²SCAN than its usual form), α-Ga and black P (measured enthalpies usually start from red P or else from white P, which lies higher).", "No lower state came from starting with parallel or opposed spins."]}, "run_times": {"relaxation_and_ground_state": ["The learned potential PET-MAD, first guess at the structure, which DFT may not use (9 atoms): 13 s on 4 vCPUs (AMD EPYC).", "r²SCAN single point, 9 runs: from 9 s (9 atoms, 270 k-points, light settings) to 32 s (18 atoms, 135 k-points, spin-polarised, light settings) on 4 vCPUs (AMD EPYC), summing to 2.6 min.", "r²SCAN single point, 3 runs (18 atoms, 180 k-points, spin-polarised, light settings): 19 to 32 s each on 16 vCPUs (AMD EPYC), summing to 75 s.", "r²SCAN relaxation (9 atoms, 396 k-points, 7 steps): 25 s on 4 vCPUs (AMD EPYC).", "r²SCAN single point with band energies (9 atoms, 396 k-points, bands at 158 k-points): 11 s on 16 vCPUs (AMD EPYC).", "Together these used 36 vCPU-minutes."]}}